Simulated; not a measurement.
{"material": "amorphous SiO₂/largely crystalline HfO₂ with an oxide layer of 75% Pm and 25% Mg", "family": "dipole layers between amorphous silica and largely crystalline hafnia", "design": {"dopant": "Pm", "codopant": "Mg", "share": 25}, "added_cations_1e14_per_cm2": {"Mg": 1.81, "Pm": 5.44}, "method": "Learned potentials made this structure. NEP89 quenched the two films, and PET-MAD relaxed them, and then, with every mass set to 25 u, melted the middle of the stack at 5000 K, held it at 3200 K for 4.5 ps, cooled it to 1400 K in 9 ps and then to 100 K, and relaxed it. r²SCAN in our DFT code at 500 eV (PAW, Γ point, dipole correction) then relaxed it for up to 12 steps, towards 0.12 eV/Å. Atoms tagged 0 stayed where the potentials put them, and those tagged 2 moved as one body. The undoped stacks' and crystalline oxides' values were calculated beforehand in our DFT code, with the same PAW files. A threshold shift is the vacuum step of a blank, which is the same stack with a layer of HfO₂, less this stack's. The learned potential is poor for open 4f shells, so it melted La in place of Pm, and only the DFT relaxation tells the two apart. There Pm is trivalent, with its 4f electrons held in the core, so their levels are left out of the gap.", "check_against_measurements": "This method missed its check: for six elements, differences between mean shifts were 0.32 V off, where 0.25 was allowed and predicting no change gives 0.44. That supports a large change's direction, and not its size. The other quantities are unchecked. No measured shift was compared for Pm.", "limits": "There is no silicon channel, gate metal or fixed charge, and the layer was put at the interface by hand. The potentials have no explicit long-range electrostatics. PET-MAD's energies favour large dipoles more than r²SCAN's do, so it probably exaggerates differences between layers. The slab's free faces can set its gap. The melt's height is fixed by an assumed volume for each oxide, which the added thickness mostly repeats.", "note": "This is one small glass. Its step scatters from glass to glass by 0.6 to 1.2 V, depending on the layer, so only the mean of many is a prediction. A state's shares are as our DFT code divides it among the atoms, and another division would give other shares.", "caution": "Some of these results are doubtful; see the notes after them.", "zero_of_the_shifts": "The blank only adds HfO₂ to HfO₂, which should shift nothing, yet its vacuum step lies 0.26 ± 0.05 V from that of the stack with no layer, for an unknown cause. So the zero of these shifts is unsure by about that much, and those from the blank were mostly more negative than the measured ones.", "threshold_shift_of_all_cells_V": {"mean": -0.619, "standard_error": 0.078, "cells": 128, "mean_from_the_stack_with_no_layer": -0.355}, "r2SCAN": {"vacuum_step_hafnia_less_silica_eV": 1.02, "slab_gap_eV": 2.538, "highest_filled_state_shares": {"Si": 0.0, "O": 0.93, "Hf": 0.0, "Pm": 0.06, "Mg": 0.0}, "lowest_empty_state_shares": {"Si": 0.13, "O": 0.49, "Hf": 0.0, "Pm": 0.37, "Mg": 0.0}, "threshold_shift_V": -2.933, "largest_force_left_eV_per_angstrom": 0.032, "dopants": {"Mg": {"effective_coordination_number": 3.31, "oxygen_bond_angstrom": 1.943, "share_of_its_oxygens_on_Si": 0.57, "share_of_its_oxygens_on_Hf": 0.43}, "Pm": {"effective_coordination_number": 4.52, "oxygen_bond_angstrom": 2.323, "share_of_its_oxygens_on_Si": 0.55, "share_of_its_oxygens_on_Hf": 0.45}}, "Si_O_Si_bridges": 41, "oxygens_on_one_Si": 14, "O_O_bonds": 0}, "structure_from_the_learned_potentials": {"cell_angstrom": [10.5, 10.5, 29.0], "elements": "Si Si O O O O Si Si O Si Si Si O O Si O O O O O Si Si Si O Si Si O O Si Si O Si O O O O O Si Si O O O O O O O O O O O Si O Si O O O Si O O O Si O O O O O O O O Si Si O O O O O O O O Hf Hf O Hf Hf O O Hf O O Hf Hf O O O Hf O O O O O O O Hf O O Hf Hf Hf Hf O O Hf Hf O O O Hf Hf O O O O O O Hf O O Hf Hf O O O O Hf O O Hf O O O Hf O Hf O O Pm O O Pm Pm Mg O Mg O O Pm O Pm O O O O Pm", "tags": "0101000101110111110101010110000011101111000110111011010110100001100110101222221122222221122112121212111111122221122122211121221212122111112211111111111111111111111", "positions_angstrom": [[0.085, 1.847, 6.211], [1.069, 8.296, 9.326], [5.733, 1.923, 8.873], [1.309, 5.186, 14.441], [9.48, 2.924, 5.58], [9.494, 8.159, 6.151], [8.336, 3.964, 6.206], [0.365, 1.472, 16.383], [6.788, 7.422, 5.921], [3.068, 2.56, 11.083], [5.726, 8.883, 10.416], [5.678, 1.711, 12.752], [6.843, 3.628, 5.632], [10.056, 6.629, 13.073], [3.077, 10.105, 10.914], [4.233, 2.316, 12.2], [5.417, 0.267, 13.475], [10.262, 10.401, 16.335], [8.656, 5.58, 6.102], [8.921, 8.834, 11.975], [0.212, 9.227, 6.502], [0.085, 3.099, 11.408], [4.4, 2.756, 8.478], [10.088, 1.623, 11.677], [8.275, 7.118, 6.583], [8.59, 8.04, 10.526], [1.895, 9.14, 10.411], [4.267, 8.167, 5.139], [3.259, 9.254, 5.89], [3.869, 7.798, 8.258], [1.657, 8.867, 5.778], [5.261, 3.991, 5.893], [7.622, 7.447, 13.856], [10.05, 4.185, 12.465], [9.01, 4.8, 14.693], [4.216, 2.88, 5.268], [5.557, 0.771, 18.122], [9.085, 7.861, 13.367], [4.747, 9.294, 13.155], [3.703, 3.361, 9.788], [1.594, 2.156, 5.662], [10.28, 0.24, 6.015], [2.362, 7.375, 8.686], [5.039, 7.679, 9.454], [0.67, 1.532, 17.988], [8.092, 7.309, 8.203], [8.263, 1.684, 9.351], [2.609, 1.093, 10.58], [6.674, 1.324, 11.433], [3.715, 9.208, 7.46], [6.874, 2.2, 10.036], [5.645, 8.544, 11.986], [5.203, 6.975, 5.818], [4.558, 10.002, 10.169], [8.313, 3.641, 7.787], [7.828, 6.637, 10.824], [9.046, 9.97, 15.278], [0.012, 2.103, 7.812], [10.151, 7.787, 9.976], [4.516, 6.73, 7.258], [3.172, 1.799, 5.939], [5.078, 5.465, 5.193], [3.427, 1.845, 7.55], [1.737, 3.31, 11.528], [10.045, 3.562, 9.877], [3.462, 0.288, 5.382], [4.916, 3.97, 7.505], [4.735, 5.194, 12.927], [7.302, 9.054, 10.008], [9.313, 2.744, 8.68], [10.33, 5.135, 13.798], [0.502, 9.185, 8.12], [0.424, 2.616, 20.14], [4.342, 4.337, 22.048], [1.865, 2.582, 23.806], [4.674, 6.087, 23.859], [9.924, 2.579, 23.86], [1.865, 6.084, 23.806], [9.864, 8.828, 14.411], [9.491, 6.044, 18.638], [3.231, 9.584, 22.332], [7.114, 9.585, 23.804], [5.819, 7.833, 23.434], [0.568, 4.329, 23.435], [4.342, 0.835, 22.049], [1.814, 7.834, 21.847], [0.567, 7.83, 23.434], [2.941, 6.089, 20.16], [6.304, 5.234, 15.248], [0.57, 0.83, 23.435], [8.482, 9.582, 22.332], [2.787, 7.827, 18.209], [5.701, 9.582, 19.992], [9.594, 0.831, 22.048], [4.324, 2.685, 18.344], [7.064, 7.83, 21.847], [8.449, 0.855, 18.367], [1.865, 9.582, 23.806], [8.199, 2.651, 20.207], [7.116, 6.085, 23.807], [8.209, 6.019, 20.22], [2.92, 9.621, 20.15], [6.794, 4.352, 19.72], [5.364, 7.86, 18.124], [5.49, 4.44, 18.094], [1.464, 7.941, 19.689], [1.611, 4.358, 19.762], [3.231, 6.086, 22.333], [5.817, 0.833, 23.435], [4.673, 9.583, 23.859], [7.112, 2.582, 23.804], [4.238, 9.663, 18.48], [9.204, 9.367, 18.224], [9.925, 6.08, 23.857], [1.814, 4.333, 21.849], [8.226, 9.428, 20.063], [8.481, 2.58, 22.334], [8.482, 6.081, 22.332], [4.671, 2.586, 23.861], [8.052, 9.288, 16.352], [2.952, 4.326, 18.239], [0.416, 9.741, 19.464], [9.592, 4.329, 22.049], [2.988, 2.624, 20.172], [3.231, 2.585, 22.332], [7.064, 0.832, 21.848], [5.735, 2.593, 19.86], [5.816, 4.334, 23.436], [9.538, 2.696, 18.623], [7.062, 4.334, 21.85], [5.641, 6.083, 19.962], [1.814, 0.835, 21.848], [9.592, 7.832, 22.045], [6.723, 7.809, 19.76], [8.168, 4.32, 18.149], [4.388, 2.632, 16.287], [6.867, 0.825, 19.684], [3.069, 0.941, 18.237], [4.343, 7.835, 22.046], [9.924, 9.58, 23.859], [1.66, 0.951, 19.716], [0.415, 6.188, 20.052], [4.148, 6.047, 18.444], [8.494, 0.575, 14.286], [6.86, 3.772, 10.408], [6.872, 5.228, 12.917], [0.056, 7.708, 17.986], [8.028, 7.567, 18.194], [6.711, 5.666, 9.133], [7.476, 3.369, 15.808], [3.31, 1.02, 16.154], [4.545, 8.307, 14.37], [8.796, 0.48, 12.391], [3.304, 9.702, 12.462], [3.89, 6.314, 16.329], [2.44, 7.94, 15.83], [1.624, 1.617, 15.45], [6.296, 7.423, 15.874], [0.177, 4.422, 18.282], [3.662, 9.64, 16.472], [6.402, 2.794, 13.653], [9.601, 2.49, 16.406], [3.71, 4.461, 14.738]]}, "structure_after_r2SCAN": {"cell_angstrom": [10.5, 10.5, 29.0], "elements": "Si Si O O O O Si Si O Si Si Si O O Si O O O O O Si Si Si O Si Si O O Si Si O Si O O O O O Si Si O O O O O O O O O O O Si O Si O O O Si O O O Si O O O O O O O O Si Si O O O O O O O O Hf Hf O Hf Hf O O Hf O O Hf Hf O O O Hf O O O O O O O Hf O O Hf Hf Hf Hf O O Hf Hf O O O Hf Hf O O O O O O Hf O O Hf Hf O O O O Hf O O Hf O O O Hf O Hf O O Pm O O Pm Pm Mg O Mg O O Pm O Pm O O O O Pm", "tags": "0101000101110111110101010110000011101111000110111011010110100001100110101222221122222221122112121212111111122221122122211121221212122111112211111111111111111111111", "positions_angstrom": [[0.085, 1.847, 6.211], [1.069, 8.296, 9.328], [5.733, 1.923, 8.873], [1.171, 5.315, 14.342], [9.48, 2.924, 5.58], [9.494, 8.159, 6.151], [8.336, 3.964, 6.206], [0.093, 1.752, 16.127], [6.788, 7.422, 5.921], [3.071, 2.647, 11.045], [5.72, 8.952, 10.361], [5.7, 1.882, 12.73], [6.843, 3.628, 5.632], [9.936, 6.69, 12.915], [3.068, 10.195, 10.832], [4.25, 2.407, 12.133], [5.418, 0.453, 13.461], [10.038, 10.661, 16.137], [8.656, 5.58, 6.102], [8.897, 8.885, 11.854], [0.212, 9.227, 6.502], [0.1, 3.144, 11.355], [4.4, 2.756, 8.478], [10.17, 1.637, 11.53], [8.275, 7.118, 6.583], [8.561, 8.051, 10.438], [1.882, 9.202, 10.374], [4.267, 8.167, 5.139], [3.259, 9.254, 5.89], [3.869, 7.798, 8.258], [1.657, 8.867, 5.778], [5.261, 3.991, 5.893], [7.54, 7.588, 13.767], [10.005, 4.191, 12.411], [8.81, 4.959, 14.517], [4.216, 2.88, 5.268], [5.33, 1.156, 17.868], [9.016, 7.943, 13.271], [4.754, 9.501, 13.102], [3.7, 3.434, 9.74], [1.594, 2.156, 5.662], [10.28, 0.24, 6.015], [2.362, 7.375, 8.686], [5.05, 7.688, 9.444], [0.441, 1.865, 17.719], [8.092, 7.309, 8.203], [8.258, 1.702, 9.36], [2.627, 1.188, 10.486], [6.691, 1.445, 11.418], [3.715, 9.208, 7.46], [6.868, 2.279, 10.006], [5.655, 8.734, 11.946], [5.203, 6.975, 5.818], [4.525, 10.025, 10.05], [8.313, 3.641, 7.787], [7.734, 6.689, 10.794], [8.922, 10.103, 15.039], [0.012, 2.103, 7.812], [10.142, 7.756, 9.936], [4.516, 6.73, 7.258], [3.172, 1.799, 5.939], [5.078, 5.465, 5.193], [3.427, 1.845, 7.55], [1.739, 3.398, 11.476], [10.049, 3.617, 9.829], [3.462, 0.288, 5.382], [4.916, 3.97, 7.505], [4.616, 5.354, 12.769], [7.288, 9.099, 9.916], [9.313, 2.744, 8.68], [10.198, 5.219, 13.691], [0.502, 9.185, 8.12], [0.19, 2.952, 19.879], [4.098, 4.7, 21.792], [1.621, 2.944, 23.55], [4.43, 6.449, 23.604], [9.68, 2.942, 23.605], [1.622, 6.447, 23.551], [9.812, 8.882, 14.337], [9.271, 6.381, 18.398], [2.988, 9.946, 22.077], [6.87, 9.948, 23.549], [5.575, 8.195, 23.179], [0.324, 4.692, 23.18], [4.098, 1.197, 21.793], [1.57, 8.197, 21.591], [0.323, 8.193, 23.178], [2.696, 6.472, 19.901], [6.126, 5.528, 15.11], [0.326, 1.193, 23.18], [8.238, 9.945, 22.077], [2.561, 8.176, 17.927], [5.464, 9.942, 19.722], [9.35, 1.194, 21.792], [4.082, 3.037, 18.127], [6.82, 8.193, 21.592], [8.207, 1.18, 18.13], [1.621, 9.945, 23.55], [7.963, 3.008, 19.946], [6.872, 6.448, 23.551], [7.974, 6.356, 19.962], [2.687, 9.966, 19.878], [6.562, 4.698, 19.477], [5.142, 8.218, 17.852], [5.264, 4.776, 17.86], [1.241, 8.284, 19.435], [1.372, 4.706, 19.508], [2.987, 6.449, 22.077], [5.573, 1.196, 23.179], [4.43, 9.946, 23.604], [6.868, 2.945, 23.549], [4.018, 10.035, 18.213], [8.978, 9.695, 17.995], [9.681, 6.443, 23.602], [1.57, 4.696, 21.594], [7.99, 9.755, 19.811], [8.237, 2.943, 22.078], [8.238, 6.444, 22.077], [4.428, 2.949, 23.605], [7.851, 9.514, 16.085], [2.721, 4.694, 17.995], [0.182, 10.092, 19.214], [9.348, 4.692, 21.793], [2.752, 2.982, 19.907], [2.988, 2.948, 22.077], [6.82, 1.195, 21.593], [5.491, 2.946, 19.634], [5.573, 4.697, 23.18], [9.312, 3.022, 18.376], [6.818, 4.697, 21.594], [5.405, 6.441, 19.716], [1.57, 1.198, 21.592], [9.349, 8.195, 21.79], [6.488, 8.161, 19.509], [7.927, 4.636, 17.877], [4.12, 3.003, 16.029], [6.63, 1.184, 19.439], [2.837, 1.295, 17.978], [4.099, 8.198, 21.79], [9.68, 9.943, 23.604], [1.422, 1.29, 19.456], [0.183, 6.528, 19.809], [3.925, 6.398, 18.22], [8.42, 0.605, 13.941], [6.837, 3.86, 10.304], [6.739, 5.438, 12.901], [-0.178, 8.048, 17.773], [7.777, 7.865, 17.93], [6.66, 5.745, 9.141], [7.253, 3.708, 15.71], [3.028, 1.396, 15.89], [4.531, 8.513, 14.31], [8.772, 0.531, 12.096], [3.315, 9.87, 12.392], [3.729, 6.613, 16.11], [2.367, 8.27, 15.631], [1.323, 1.866, 15.154], [6.192, 7.691, 15.757], [-0.059, 4.755, 18.032], [3.453, 10.036, 16.202], [6.409, 3.019, 13.576], [9.31, 2.74, 16.163], [3.562, 4.829, 14.65]]}, "notes_on_the_results": {"known_limit": "Where our DFT code holds a lanthanide's 4f shell in the core, it uses pslibrary's PAW files with an added f projector. That projector was set by agreement with VASP, so a repeat in VASP isn't wholly independent. "}, "run_times": ["melt and quench of 2 cells with the learned potential PET-MAD, 64 runs (163 atoms): 2,687 to 6,973 s each on 4 vCPUs (AMD EPYC, Intel Xeon).", "r²SCAN relaxation in our DFT code, 128 runs (163 atoms): 160 to 1,145 s each on 16 vCPUs (AMD EPYC, Intel Xeon).", "HSE06 single point in our DFT code, 4 runs (163 atoms): 549 to 961 s each on 16 vCPUs (AMD EPYC, Intel Xeon)."]}